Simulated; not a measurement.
{"material": "amorphous La₅₀Nb₁₉Hf₁₇Bi₁₄ oxide", "nominal_atomic_percent": {"Bi": 5.05, "Hf": 6.13, "La": 18.02, "Nb": 6.85, "O": 63.96}, "how_its_cells_were_made": "The learned potential PET-MAD-S 1.6 cooled 6 melts of about 100 atoms (starting temperature 3200 to 4000 K) at 70 to 250 K/ps, with its pressure corrected to DFT's, to 45% of their starting temperature, and then to 300 K in a few ps. VASP, in r²SCAN+rVV10 without spin, then relaxed each glass's atoms and volume at 0 K. Springs kept the hot anions from pairing. So fast a quench leaves more disorder than a real glass has, and the composition may really crystallise or unmix.", "cell": "Number 3 of 6. One cell's values scatter about the glass's.", "atoms_in_the_cell": {"Bi": 5, "Hf": 6, "La": 18, "Nb": 7, "O": 64}, "structure": {"method": "A learned potential's quench, last relaxed in r²SCAN+rVV10 by our DFT code.", "cubic_cell_side_angstrom": 11.509, "positions_angstrom": {"Bi": [[0.92, 1.18, 9.75], [7.29, 5.19, 3.41], [10.13, 10.26, 3.28], [6.28, 4.24, 0.01], [4.07, 2.14, 8.4]], "Hf": [[0.5, 1.04, 1.56], [1.23, 8.95, 0.68], [10.02, 10.1, 11.1], [2.79, 3.14, 2.05], [1.19, 8.81, 4.54], [2.1, 6.28, 2.37]], "La": [[8.19, 8.14, 5.36], [0.3, 3.79, 7.54], [10.74, 5.85, 4.47], [5.18, 7.03, 8.03], [9.86, 6.77, 8.9], [8.65, 1.49, 0.86], [2.53, 5.29, 10.09], [3.72, 0.08, 0.44], [10.62, 10.58, 6.69], [7.46, 0.9, 5.5], [8.54, 7.55, 1.13], [7.62, 9.77, 8.82], [2.33, 9.73, 8.82], [8.6, 1.9, 8.75], [4.87, 8.42, 4.11], [4.6, 7.82, 0.39], [2.85, 0.42, 4.81], [4.12, 4.53, 5.48]], "Nb": [[6.65, 10.3, 1.72], [1.89, 6.81, 6.84], [5.07, 10.53, 6.98], [7.71, 4.82, 7.15], [10.88, 2.45, 4.26], [11.14, 4.82, 0.49], [5.79, 1.98, 2.6]], "O": [[6.65, 9.05, 0.27], [3.01, 9.51, 11.2], [9.51, 5.63, 0.11], [6.05, 6.39, 4.61], [2.92, 4.6, 3.4], [10.86, 3.03, 0.83], [2.09, 7.1, 0.39], [10.2, 1.57, 5.72], [10.33, 1.04, 2.84], [8.77, 6.72, 3.29], [7.12, 9.11, 3.14], [9.0, 8.5, 10.31], [7.6, 2.93, 6.8], [10.61, 8.37, 4.66], [3.45, 2.22, 6.39], [8.62, 10.53, 1.24], [0.02, 6.14, 7.07], [0.35, 9.58, 10.36], [10.83, 2.24, 8.93], [3.39, 0.49, 9.56], [7.09, 0.64, 3.07], [0.37, 3.78, 5.2], [6.2, 8.94, 6.43], [3.27, 10.84, 6.92], [5.76, 2.87, 4.21], [2.1, 2.94, 9.05], [3.72, 6.99, 6.12], [2.97, 9.65, 4.45], [0.2, 5.22, 10.19], [9.66, 3.67, 3.69], [8.59, 5.61, 5.72], [5.95, 0.45, 7.78], [4.8, 9.88, 1.98], [1.51, 6.71, 4.71], [8.85, 10.53, 4.91], [2.49, 7.29, 8.61], [1.47, 10.83, 1.57], [9.21, 4.49, 8.29], [1.32, 8.22, 2.6], [4.92, 9.36, 8.64], [2.06, 1.85, 0.62], [6.67, 5.98, 1.35], [6.04, 0.53, 0.87], [0.77, 11.45, 8.04], [1.93, 4.59, 0.9], [4.68, 6.15, 10.24], [5.29, 11.17, 5.18], [0.46, 10.78, 4.59], [8.54, 11.44, 7.41], [1.25, 8.68, 6.65], [10.67, 8.79, 1.04], [7.1, 3.14, 1.77], [10.76, 0.43, 0.15], [2.44, 4.97, 7.29], [3.9, 1.37, 2.76], [1.23, 2.12, 3.22], [5.74, 4.84, 7.2], [8.67, 11.34, 10.15], [9.31, 8.67, 7.48], [7.71, 2.79, 10.68], [7.53, 6.56, 8.17], [4.65, 3.18, 1.18], [11.51, 5.71, 2.16], [3.93, 7.04, 2.45]]}}, "density": {"method": "The volume that VASP's r²SCAN+rVV10 gave after the learned potential's quench.", "known_error": "It was 4% from the measured density (root mean square) in 45 oxide glasses and dense films.", "g_per_cm3": 6.85}, "thermal_conductivity": {"method": "Calculated by the harmonic theory of Allen and Feldman, in r²SCAN+rVV10 without spin, by our plane-wave PAW DFT code. That relaxed the cell's atoms again at its volume, to 0.003 eV/Å, and found its force constants by perturbation theory, at 500 eV and Γ. They were interpolated to 4×4×4 wavevectors, with the long-ranged forces of the Born charges. A mode's diffusivity sums its couplings to the others by the heat flux, and we gave that sum's delta function a Gaussian's standard deviation of 0.9 meV, which is four spacings of the lower half of the modes. The modes have Bose–Einstein statistics, and the structure is frozen at every temperature. Anharmonicity, the long free paths of sound waves, any electrons' heat and a film's interfaces are left out.", "known_error": "It usually reads low, and it failed its check on films. For about 55 bulk oxide glasses at room temperature, it gave a median 0.8 of the measured value, and 0.65 to 1.1 for eight in ten. About a quarter of those were measured as diffusivities, which we multiplied by our own heat capacities. For 19 oxide and nitride films the median was 0.8 too, but that range was 0.5 to 1.6, and it predicted the changes between one laboratory's films no better than assuming none. In–Zn and In–Ga–Zn oxides read 0.45 to 0.75, and no oxide of Hf or Zr could be checked. Other temperatures are nearly unchecked, and the cold values can be much lower still, as Si₃N₄'s was at 100 K.", "at_300_k_w_per_m_k": 0.675, "along_x_y_and_z_at_300_k_w_per_m_k": [0.706, 0.706, 0.614], "by_temperature_w_per_m_k": {"100 K": 0.368, "150 K": 0.487, "200 K": 0.573, "250 K": 0.633, "300 K": 0.675, "400 K": 0.726, "500 K": 0.754, "600 K": 0.77}}, "dielectric_response": {"method": "Perturbation theory in r²SCAN+rVV10 by our DFT code, on a shifted 2×2×2 mesh, with the ions' part from the harmonic modes at Γ. One soft mode can dominate that part in a cell.", "known_error": "These weren't themselves checked against measurements. In 356 oxide cells both constants were a median 2% above those of a method in VASP, whose static constant erred by about 25% against measured oxides. That one was 1.6 to 1.8 times too high for five of nine films with much La or Zr, and only 0.4 to 0.6 of the four highest measured constants, those of Nb₂O₅, SrTa₂O₆, LaLuO₃ and a bismuth borate.", "electronic_dielectric_constant": 4.45, "static_dielectric_constant": 23.6, "mean_born_charges_e": {"Bi": 3.77, "Hf": 4.92, "La": 4.27, "Nb": 5.24, "O": -2.53}}, "notes_on_the_results": {"remarks": ["1 of the 6 melts showed Bragg peaks at first, and ended amorphous only when cooled again, faster."]}, "run_times": ["r²SCAN+rVV10 relaxation, perturbation theory with a field and Allen–Feldman sums in our DFT code (100 atoms): 798 s on 16 vCPUs (AMD EPYC)."]}